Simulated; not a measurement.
{"formula": "Cr2As3", "space_group": "C2/m", "property": "Bader charges", "method": {"name": "r²SCAN, with Bader's analysis of the density", "program": "our DFT code", "known_error": "In our tests on over 100 crystals, our DFT code's and VASP's mean charges of an element differed by 0.01 e in the median, and by about 0.3 e at most, in perchlorates, where our DFT code's match a calculation with all the electrons."}, "notes": ["Sites are numbered by element in the order of the structure's list, and are given only where an element's atoms differ by 0.05 e or more.", "A Bader charge is not an oxidation state: in a salt it's usually smaller, and in an alloy it also counts how the atoms share the space.", "Our own script averages the atoms' charges, and gives any maximum of the density on a bond between two like atoms of a non-metal or metalloid to those atoms.", "Electrons between the atoms, as in an electride, count as an atom's unless the density has a maximum there.", "The remaining notes are on the crystal's structure and ground state.", "r²SCAN puts the magnetic metals Cr, Fe and Co too low in energy beside many of their compounds, so one that has been made can seem unstable, most of all where that element is among its competing phases.", "r²SCAN can give a metal moments that are too large, or that the real one lacks, and can choose the wrong order.", "r²SCAN's large moments on Cr made several metals' volumes over 5% too large in our tests."], "structure": {"cell": {"a": 12.465, "b": 3.616, "c": 9.098, "beta": 122.69}, "sites": [["Cr", "4i", 0.1327, 0, 0.3523], ["Cr", "4i", 0.2466, 0, 0.1384], ["As", "4i", 0.1029, 0, 0.8218], ["As", "4i", 0.3741, 0, 0.4634], ["As", "4i", 0.3947, 0, 0.8641]], "relaxed_in": "r²SCAN", "starting_structure": "a guess, made by putting other elements into another crystal's structure, and relaxing or resizing it with learned potentials"}, "values": {"mean_charges_e": {"Cr": 0.93, "As": -0.62}, "charges_of_unlike_sites_e": {"As1": -0.65, "As2": -0.67, "As3": -0.55}, "mean_basin_volumes_Å3": {"Cr": 10.9, "As": 21.5}}, "ground_state": {"method": "r²SCAN", "program": "our DFT code", "energy_above_hull_meV_per_atom": 96, "magnetic_order": "antiferromagnetic"}, "run_times": {"this_property": ["Our DFT code, r²SCAN single point with Bader charges (20 atoms, 300 k-points, spin-polarised): 2.4 min on 16 vCPUs (AMD EPYC)."]}}